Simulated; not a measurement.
{"formula": "AlSiAsS", "space_group": "P3m1", "property": "band gap", "method": {"name": "HSE06, without phonons or spin–orbit coupling, but for the values that name the coupling", "program": "dft", "known_error": "In our tests on 150 semiconductors to which it gave 1 to 4 eV, HSE06 missed the measured gap by 0.3 eV on average, and was up to about 1 eV too narrow in ionic ones."}, "structure": {"cell": {"a": 3.641, "c": 7.882}, "sites": [["Al", "1a", 0, 0, 0], ["Si", "1a", 0, 0, 0.3082], ["As", "1b", "1/3", "2/3", 0.4474], ["S", "1c", "2/3", "1/3", 0.8759]], "relaxed_in": "r²SCAN+rVV10", "starting_structure": "a calculated one from the Alexandria database"}, "values": {"band_gap_eV": 1.76, "gap_type": "indirect", "valence_top_at": "A", "conduction_bottom_at": "L", "least_direct_gap_eV": 2.71, "least_direct_gap_at": "A", "band_gap_with_spin_orbit_eV": 1.75}, "ground_state": {"method": "r²SCAN+rVV10", "program": "dft", "energy_above_hull_meV_per_atom": 102, "band_gap_eV": 1.34, "magnetic_order": "none"}, "notes_on_the_results": {"notes": ["The gap with spin–orbit coupling is HSE06's, less the 0.01 eV that the coupling takes from the gap in r²SCAN on this structure."]}, "run_times": {"this_property": ["HSE06 single point with band energies (4 atoms, 243 k-points, bands at 6 k-points): 19 s on 16 vCPUs (AMD EPYC).", "r²SCAN single point, 2 runs (4 atoms): 6 s (144 k-points) and 6 s (500 k-points) on 4 vCPUs (AMD EPYC).", "r²SCAN single point with band energies, 4 runs (4 atoms, 144 k-points): from 5 s (bands at 19 k-points) to 7 s (bands at 71 k-points) on 4 vCPUs (AMD EPYC), summing to 23 s.", "r²SCAN+SOC single point with band energies (4 atoms, 144 k-points, with a search for the band edges over many further k-points): 7 s on 16 vCPUs (AMD EPYC).", "Together these used 9.3 vCPU-minutes.", "Of these, the runs added for a study of the band edges with spin–orbit coupling (methods run: r²SCAN, r²SCAN+SOC) used 4.2 vCPU-minutes.", "A calculation may also rest on runs that weren't added for it."]}}